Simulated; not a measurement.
{"formula": "CoSbS3", "space_group": "Pnma", "property": "point defect", "of": {"defect": "interstitial Co"}, "method": {"name": "r²SCAN supercell at one k-point, searched from several starting structures in PBEsol, corrected for its size, and set against HSE06's band edges", "program": "VASP 6.6.1, with our DFT code for the band edges and the permittivity, and pydefect 0.10.1 for the correction"}, "notes": ["Charges from +3 to −1 were calculated, in a supercell of 80 atoms whose images lie 11.1 Å apart. There, at one mean-value k-point, away from Γ, VASP relaxed 30 defect structures with PBEsol, and then, with r²SCAN, the best at each charge that the defect held. A relaxation stops, often at its first step in the second functional, once it is predicted to gain under 4 meV more in the first or 8 meV in the second, and that gain is counted. One that runs out of steps may have up to 50 meV left. The size correction (after Kumagai and Oba) uses a static permittivity of 19 to 62 by axis."], "caution": "Some of these results are doubtful; see the notes after them.", "values": {"host_band_gap_eV": 1.05, "stable_charges": [2, 1, 0], "further_charges_may_be_stable": true, "transition_levels": [{"charges": "+2/+1", "above_valence_band_eV": 0.33, "below_conduction_band_eV": 0.73}, {"charges": "+1/0", "above_valence_band_eV": null, "below_conduction_band_eV": null}], "formation_energy_with_fermi_level_at_valence_band_top_eV": {"+3": 0.86, "+2": 0.47, "+1": 0.8, "0": null}, "formation_energy_with_fermi_level_in_mid_gap_eV": 1.33, "growth_for_these_energies": {"favours_the_defect": "most", "chemical_potentials_from_elements_at_0_K_eV": {"Co": -1.02}, "in_equilibrium_with": ["the phases into which the crystal would decompose, in its place", "solid CoS₂ from the Materials Project", "solid Co₃S₄ from the Materials Project"]}, "unpaired_electrons": {"+2": null, "+1": 2}, "capture_of_a_carrier": {"charge_before": 2, "captures": "electron", "zero_phonon_line_eV": 0.73, "relaxation_energy_eV": 0.14, "mean_phonon_energy_meV": 28, "huang_rhys_factor": null, "classical_barrier_to_nonradiative_capture_eV": 0.65, "emission_peak_if_radiative_eV": 0.59, "emission_width_at_300_K_eV": 0.21}}, "structure": {"cell": {"a": 8.502, "b": 3.537, "c": 12.551}, "sites": [["Co", "4c", 0.1565, 0.25, 0.0463], ["Sb", "4c", 0.0191, 0.25, 0.6653], ["S", "4c", 0.1831, 0.25, 0.4925], ["S", "4c", 0.2813, 0.25, 0.2067], ["S", "4c", 0.4991, 0.25, 0.5969]], "relaxed_in": "r²SCAN", "starting_structure": "a calculated one from the Alexandria database"}, "ground_state": {"method": "r²SCAN", "program": "our DFT code", "energy_above_hull_meV_per_atom": 36, "magnetic_order": "none"}, "notes_on_the_results": {"notes": ["Aligned by the mean electrostatic potential, HSE06's valence-band top lies 0.39 eV below r²SCAN's, and its conduction-band bottom 0.20 eV above r²SCAN's, whose gap is 0.46 eV with the supercell's settings. These values leave out spin–orbit coupling, which hardly changes the ground state's gap. Unless it is said below, a deep level stays put while those edges move, so its depth changes by that edge's shift.", "The level (+1/0) isn't given: a further electron may well be held like the one before it, but this method can't show how deeply. It isn't known whether the defect can turn negative.", "At a charge of +2, with three unpaired electrons and 74% of the atoms' spin on one Co, it has 5 S at 2.27 to 2.58 Å, 1 Co at 2.56 Å and 1 Sb at 2.61 Å. At a charge of +1, with two unpaired electrons and 78% of the atoms' spin on one Co, it has 5 S at 2.31 to 2.74 Å, 1 Sb at 2.50 Å and 1 Co at 2.75 Å.", "These energies put the crystal 36 meV per atom above its competing phases of other formulas, so it is taken as level with them, which narrows the chemical potentials' range or fixes them. From its element at 0 K, whatever else that would form, it costs 1.02 eV less.", "At a charge of +2 the defect can capture an electron from the conduction-band bottom, which frees 0.73 eV. The atoms then move, by 4.9 amu^½ Å in mass-weighted distance, and give 0.14 eV to phonons, so the emission peaks at 0.59 eV. Of that relaxation, 0.05 eV is the correction for the cell's size, mostly for the ions' polarisation beyond it. The motion and its forces are only those within the cell. By the forces that set off that motion, the phonons' mean energy is 28 meV, and so the Huang–Rhys factor is 4.8. That makes the band 0.14 eV wide at half its height in the cold, and 0.21 eV at 300 K. The two states' parabolas cross 0.65 eV up, which is the classical barrier to capture without light. Any error in HSE06's gap passes into these energies. Stiff modes rule the phonons' mean energy, and far softer ones the atoms' motion, so that Huang–Rhys factor can't be trusted. This isn't the light of a transition within Co's own d or f shells, which wasn't calculated. In our tests in GaN, this method's emission peaks were 0.15 to 0.9 eV too low.", "Where Co has a partly filled d or f shell, its levels are less sure, since r²SCAN misplaces such a shell. The spin isn't settled, since with one unpaired electron the charge of +2 lies only about 0.11 eV higher than with three.", "These further numbers aren't settled. By r²SCAN's own states, at +3, +2, +1, 0 and −1, (+1/0) lies 0.00 eV inside the conduction band. A carrier in a wide orbital is counted from its band edge there, and moves with it from r²SCAN to HSE06. The energy of so spread an electron depends on the cell. At its one k-point, the perfect crystal's lowest empty level lies 0.22 eV above the conduction-band bottom.", "These numbers aren't settled, and are only for information. With the Fermi level at the valence-band top, the formation energy came out at 1.84 eV or less at a charge of 0. A bound isn't a run's energy, but that of the next charge with a weakly bound carrier added.", "With the Fermi level at the valence-band top, the formation energy is 2.93 eV at a charge of −1. By these runs that charge is never stable, and in a larger cell the defect may not keep it.", "At a charge of +3, where it isn't stable, the last carriers may be the band's own, which only so small a cell holds near the defect. The level (+2/+1) lies inside r²SCAN's own valence band, and would leave the gap if it moved with that edge to HSE06's. Only its likeliest places were calculated, so a lower one may have been missed. Only the nearest neighbours are listed, so longer bonds may be left out. HSE06 may make the gap of a non-magnetic compound of Co far too wide, as it does pyrite's by over 1 eV, so levels may lie nearer one edge or both than is given. The edges' error also passes into the formation energies of charged states, and of those with a shallow or localised carrier.", "The remaining notes are on the crystal's structure and ground state.", "In r²SCAN, a gap as narrow as this crystal's is often half the real one, or less."], "on_the_method": {"known_error": "This sort of defect wasn't checked systematically, but donors' levels deeper than 0.1 eV were 0.4 eV from measured ones on average, and anion vacancies' 0.6 eV; formation energies were 0.5 eV off for Schottky and Frenkel pairs, nearly all in halides, and a like calculation of neutral oxygen vacancies was 0.8 eV off."}}, "run_times": {"this_property": ["Our DFT code, r²SCAN single point (20 atoms, 32 k-points): 16 s on 4 vCPUs (Intel Xeon).", "Our DFT code, r²SCAN single point (20 atoms, 165 k-points): 17 s on 16 vCPUs (Intel Xeon).", "Our DFT code, HSE06 single point with band energies (20 atoms, 48 k-points, bands at 5 k-points): 94 s on 32 vCPUs (AMD EPYC).", "Our DFT code, r²SCAN single point with band energies (20 atoms, 64 k-points, bands at 4 k-points): 33 s on 4 vCPUs (Intel Xeon).", "Our DFT code, r²SCAN DFPT Γ-point phonons, permittivity and Born charges with their ground state (20 atoms, 60 k-points, further k-points of its own for the field's response): 5.7 min on 16 vCPUs (Intel Xeon).", "Our DFT code, r²SCAN DFPT Γ-point phonons with their ground state (20 atoms, 240 k-points): 4.7 min on 16 vCPUs (Intel Xeon).", "pydefect, finite-size charge corrections, 33 runs: 2 to 4 s each on 4 vCPUs, summing to 83 s.", "Its runs, timed or not, include those on the perfect crystal, and any on an element, but not those behind its hull of competing phases."]}}